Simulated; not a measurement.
{"formula": "Sr2Ca3Ag4", "space_group": "P2_1/c", "property": "plasma frequency and Fermi velocity", "method": {"name": "r²SCAN", "program": "The DFT code and BoltzTraP2 26.3.1", "known_error": "In our tests on 28 metals, its plasma frequencies missed the measured ones by 13% in the median and were mostly too high, most of all in the magnets Fe and FeSn, at 1.7 and 2.6 times the measured."}, "notes": ["BoltzTraP2 interpolated the bands from 6205 irreducible k-points. The sums over the Fermi surface are at 300 K, without spin–orbit coupling. The plasma frequency is Drude's, unscreened. All electrons are taken to have one mean free path λ, which isn't calculated. Correlations that make electrons heavier are left out."], "structure": {"cell": {"a": 8.367, "b": 8.336, "c": 8.157, "beta": 108.35}, "sites": [["Sr", "4e", 0.3053, 0.175, 0.4274], ["Ca", "2a", 0, 0, 0], ["Ca", "4e", 0.2533, 0.6728, 0.2506], ["Ag", "4e", 0.0021, 0.1218, 0.6224], ["Ag", "4e", 0.4196, 0.5361, 0.6274]], "relaxed_in": "r²SCAN", "starting_structure": "a calculated one from the Alexandria database"}, "values": {"plasma_frequency_eV": 2.81, "rms_fermi_velocity_1e5_m_per_s": 4.0, "resistivity_times_mean_free_path_1e-16_ohm_m2": 26.4, "lowest_plasma_frequency_eV": 2.59, "highest_plasma_frequency_eV": 3.0, "resistivity_times_mean_free_path_along_best_axis_1e-16_ohm_m2": 23.6, "resistivity_times_mean_free_path_along_worst_axis_1e-16_ohm_m2": 31.0}, "ground_state": {"method": "r²SCAN", "program": "dft", "energy_above_hull_meV_per_atom": 0, "magnetic_order": "none"}, "notes_on_the_results": {"notes": ["The plasma frequency is 3.00 eV along b, 2.83 at 11° from the normal to the bc plane and 2.59 at 11° from c, with a root mean square of 2.81. On their own k-mesh, these sums have 0.57 states per eV and atom at the Fermi level.", "The resistivity times λ is 23.6 × 10⁻¹⁶ Ω m² along b, 25.7 at 16° from the normal to the bc plane and 31.0 at 16° from c, with a harmonic mean of 26.4."]}, "run_times": {"this_property": ["r²SCAN single point with band energies, 19 runs (18 atoms, 90 k-points): from 22 s (bands at 48 k-points) to 1.9 min (bands at 887 k-points) on 16 vCPUs (AMD EPYC), summing to 22 min.", "BoltzTraP2, band interpolation and Boltzmann transport, 5 runs (18 atoms, 10 bands): from 2 s (48 irreducible k-points) to 26 s (2,172 irreducible k-points) on 4 vCPUs (AMD EPYC), summing to 38 s.", "BoltzTraP2, band interpolation and Boltzmann transport (18 atoms, 10 bands, 6,205 irreducible k-points): 93 s on 32 vCPUs (Intel Xeon).", "Together these used 6.7 vCPU-hours."]}}